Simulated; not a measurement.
{"formula": "K2LiV5O14·5H2O", "space_group": "P-1", "property": "orbital make-up of the electronic states", "method": {"name": "r²SCAN, with Löwdin's projections of the states", "program": "our DFT code", "known_error": "In our tests on 61 crystals, our DFT code and VASP agreed within 0.05 eV on a centre and 1 point on a share nine times in ten, but another choice of orbitals often changes a share by 10 to 60% of itself, and typically moves a centre by 0.1 eV, or by 0.3 for an early metal's d and 0.7 for a metal's p."}, "notes": ["Our DFT code projects the states on free atoms' orbitals, made orthogonal by Löwdin's method, and our own script averages over energy, so counts and shares are approximate.", "A shell's centre is the mean energy of the middle 80% of its filled states, over all its element's atoms, and its marks are the means around their 10% and 90% points. Its count includes its share of the bonds, so a formally empty shell has one too.", "What a shell has below the lowest energy that is counted, as in the 2s bands of N, O and F, is left out, so its count can be short.", "Energies are from the valence-band top, and states are counted down to −12 eV, or −17 for K 3p. A shell may have gaps between its marks, so its centre is a mean and needn't be a level. Weight in a distant band can pull a mark far out, and the centre too.", "The shares of the highest filled and the lowest empty state are means over any states that are degenerate with them. Those within 0.3 eV can differ, since a flatter band nearby can outweigh that state.", "The rest of the states lies in shells that aren't named, such as most elements' outer s, or in no orbital, as between the atoms. Most metals' empty p shells aren't projected on, so their neighbours' counts and shares take in part of that weight.", "The remaining notes are on the crystal's structure and ground state.", "In a chromate or an alkali metal's vanadate, the gap in r²SCAN can be too wide, as four were by 15 to 23% in our tests."], "values": {"filled_shells": {"K 3p": {"electrons_per_atom": 6.0, "centre_eV": -10.81, "lower_mark_eV": -10.9, "upper_mark_eV": -10.7}, "V 3d": {"electrons_per_atom": 2.9, "centre_eV": -3.12, "lower_mark_eV": -4.6, "upper_mark_eV": -1.4}, "O 2p": {"electrons_per_atom": 4.8, "centre_eV": -2.33, "lower_mark_eV": -5.2, "upper_mark_eV": -0.5}, "H 1s": {"electrons_per_atom": 0.3, "centre_eV": -6.22, "lower_mark_eV": -6.9, "upper_mark_eV": -3.4}}, "shares_within_0.3_eV_of_the_valence_band_top_percent": {"O 2p": 96, "V 3d": 2, "the rest": 2}, "shares_within_0.3_eV_of_the_conduction_band_bottom_percent": {"V 3d": 78, "O 2p": 20, "the rest": 1}, "shares_of_the_highest_filled_state_percent": {"O 2p": 96, "V 3d": 2, "the rest": 2}, "shares_of_the_lowest_empty_state_percent": {"V 3d": 81, "O 2p": 17, "the rest": 2}}, "structure": {"cell": {"a": 8.427, "b": 10.04, "c": 10.807, "alpha": 69.11, "beta": 87.24, "gamma": 67.45}, "sites": [["K", "2i", 0.1762, 0.2135, 0.4823], ["K", "2i", 0.2545, 0.8185, 0.9253], ["Li", "2i", 0.0603, 0.3399, 0.1283], ["V", "2i", 0.1681, 0.7922, 0.2733], ["V", "2i", 0.31, 0.4971, 0.5187], ["V", "2i", 0.3767, 0.7929, 0.5014], ["V", "2i", 0.4682, 0.1989, 0.7704], ["V", "2i", 0.4717, 0.5054, 0.2494], ["O", "2i", 0.0248, 0.1072, 0.7971], ["O", "2i", 0.0235, 0.4809, 0.2437], ["O", "2i", 0.0461, 0.7973, 0.7265], ["O", "2i", 0.0794, 0.1958, 0.0269], ["O", "2i", 0.1227, 0.6261, 0.4268], ["O", "2i", 0.1715, 0.8738, 0.4029], ["O", "2i", 0.1831, 0.485, 0.9879], ["O", "2i", 0.2478, 0.6371, 0.1999], ["O", "2i", 0.2639, 0.3616, 0.6477], ["O", "2i", 0.299, 0.8882, 0.1721], ["O", "2i", 0.3107, 0.1977, 0.2435], ["O", "2i", 0.3185, 0.6183, 0.6219], ["O", "2i", 0.3431, 0.8949, 0.5927], ["O", "2i", 0.3863, 0.0902, 0.8713], ["O", "2i", 0.3942, 0.376, 0.4138], ["O", "2i", 0.4316, 0.6244, 0.3942], ["O", "2i", 0.4419, 0.3544, 0.8393], ["O", "2i", 0.4842, 0.8783, 0.3657], ["O", "2i", 0.5006, 0.6016, 0.8387], ["H", "2i", 0.0033, 0.0929, 0.3273], ["H", "2i", 0.0786, 0.4596, 0.7239], ["H", "2i", 0.1036, 0.2147, 0.9355], ["H", "2i", 0.1005, 0.5351, 0.2336], ["H", "2i", 0.1405, 0.7461, 0.6824], ["H", "2i", 0.1686, 0.094, 0.0753], ["H", "2i", 0.2634, 0.4868, 0.0478], ["H", "2i", 0.2593, 0.4309, 0.9351], ["H", "2i", 0.3795, 0.0865, 0.2799], ["H", "2i", 0.3932, 0.2456, 0.2328]], "relaxed_in": "r²SCAN", "starting_structure": "a calculated one from the Materials Project"}, "ground_state": {"method": "r²SCAN", "program": "our DFT code", "energy_above_hull_meV_per_atom": 6, "magnetic_order": "none"}, "notes_on_the_results": {"notes": ["The highest energy at which K 3p holds most of the states is −10.67 eV, and the next band begins 3.65 eV above that."]}, "run_times": {"this_property": ["Our DFT code, r²SCAN single point with density of states (74 atoms, 36 k-points, 294-point k-mesh for the density of states): 19 min on 16 vCPUs (AMD EPYC)."]}}